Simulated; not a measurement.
{"material": "amorphous SiO₂/largely crystalline HfO₂ with an oxide layer of 75% Mo and 25% Gd", "family": "dipole layers between amorphous silica and largely crystalline hafnia", "design": {"dopant": "Mo", "codopant": "Gd", "share": 25}, "added_cations_1e14_per_cm2": {"Gd": 1.81, "Mo": 5.44}, "method": "Learned potentials made this structure. NEP89 quenched the two films, and PET-MAD relaxed them, and then, with every mass set to 25 u, melted the middle of the stack at 5000 K, held it at 3200 K for 4.5 ps, cooled it to 1400 K in 9 ps and then to 100 K, and relaxed it. r²SCAN in VASP at 420 eV (PAW, Γ point, dipole correction) then relaxed it for up to 12 steps, towards 0.12 eV/Å. Atoms tagged 0 stayed where the potentials put them, and those tagged 2 moved as one body. A threshold shift is the vacuum step of a blank, which is the same stack with a layer of HfO₂, less this stack's. The learned potential is poor for open 4f shells, so it melted Y in place of Gd, and only the DFT relaxation tells the two apart. There Gd is trivalent, with its 4f electrons held in the core, so their levels are left out of the gap. Our DFT code has no PAW file of Eu, Gd or Yb with 4f in the core, so VASP calculated these cells. The undoped ones are our DFT code's.", "check_against_measurements": "This method missed its check: for six elements, differences between mean shifts were 0.32 V off, where 0.25 was allowed and predicting no change gives 0.44. That supports a large change's direction, and not its size. The other quantities are unchecked. Measured with Gd alone, in other stacks: about −0.35 V from a cap of unknown dose, though +0.11 V without the gate's silicon overlayer (Caraveo-Frescas et al., Applied Physics Letters, 2012). No measured shift was compared for Mo.", "limits": "There is no silicon channel, gate metal or fixed charge, and the layer was put at the interface by hand. The potentials have no explicit long-range electrostatics. PET-MAD's energies favour large dipoles more than r²SCAN's do, so it probably exaggerates differences between layers. The slab's free faces can set its gap. The melt's height is fixed by an assumed volume for each oxide, which the added thickness mostly repeats.", "note": "This is one small glass. Its step scatters from glass to glass by 0.6 to 1.2 V, depending on the layer, so only the mean of many is a prediction. A state's shares are of its weight inside VASP's PAW spheres, and another division would give other shares.", "zero_of_the_shifts": "The blank only adds HfO₂ to HfO₂, which should shift nothing, yet its vacuum step lies 0.26 ± 0.05 V from that of the stack with no layer, for an unknown cause. So the zero of these shifts is unsure by about that much, and those from the blank were mostly more negative than the measured ones.", "threshold_shift_of_all_cells_V": {"mean": -0.372, "standard_error": 0.076, "cells": 127, "mean_from_the_stack_with_no_layer": -0.111}, "r2SCAN": {"vacuum_step_hafnia_less_silica_eV": 1.011, "slab_gap_eV": 1.426, "highest_filled_state_shares": {"Si": 0.0, "O": 0.94, "Hf": 0.06, "Mo": 0.0, "Gd": 0.0}, "lowest_empty_state_shares": {"Si": 0.0, "O": 0.24, "Hf": 0.06, "Mo": 0.69, "Gd": 0.0}, "threshold_shift_V": -2.539, "largest_force_left_eV_per_angstrom": 0.08, "dopants": {"Gd": {"effective_coordination_number": 4.81, "oxygen_bond_angstrom": 2.273, "share_of_its_oxygens_on_Si": 0.11, "share_of_its_oxygens_on_Hf": 0.33}, "Mo": {"effective_coordination_number": 3.91, "oxygen_bond_angstrom": 1.788, "share_of_its_oxygens_on_Si": 0.08, "share_of_its_oxygens_on_Hf": 0.48}}, "Si_O_Si_bridges": 46, "oxygens_on_one_Si": 4, "O_O_bonds": 0}, "structure_from_the_learned_potentials": {"cell_angstrom": [10.5, 10.5, 30.0], "elements": "Si O O O O O O O O O Si O Si O O Si Si Si O O O O Si O O O O O Si O O Si O O O Si Si O O O O O O O O Si O Si O O Si Si Si O Si Si Si Si O O Si O O Si O O O Si O O Si O O O Hf Hf Hf O O Hf Hf O O O O Hf O O O Hf O O Hf O O O Hf O O Hf Hf Hf O Hf O O O O Hf O Hf O O O Hf Hf O O O O Hf O Hf O Hf O O O O Hf O O O O O O O Hf O O O O Hf Hf O O Mo O O O O O O Mo O O O O O Gd O Mo O O O O O O O Mo Gd Mo Mo", "tags": "10111111100010110000100100100100111111000100100010111111100011001100011121121111111122221112121212122121122122222111212221212212122211211121122211111111111111111111111111111", "positions_angstrom": [[6.874, 4.3, 11.24], [1.604, 3.578, 8.431], [9.087, 1.69, 9.222], [0.233, 3.181, 10.61], [7.318, 5.742, 11.881], [8.058, 9.833, 9.768], [6.849, 0.507, 11.951], [5.821, 4.639, 10.055], [5.444, 9.502, 10.368], [5.848, 6.997, 8.793], [1.526, 3.075, 6.897], [8.261, 9.441, 5.166], [9.332, 2.455, 10.593], [1.726, 1.472, 6.832], [9.775, 6.745, 11.692], [0.688, 6.781, 10.838], [8.939, 3.014, 5.812], [4.393, 4.19, 6.839], [9.164, 0.213, 7.289], [5.529, 4.785, 5.781], [3.59, 0.944, 9.984], [5.599, 0.946, 5.995], [9.341, 0.075, 5.672], [10.328, 9.814, 12.921], [7.541, 5.536, 7.351], [2.897, 3.779, 6.234], [4.307, 1.497, 12.36], [0.413, 10.182, 5.41], [8.28, 0.438, 8.61], [1.786, 7.248, 11.938], [4.138, 5.215, 8.072], [7.196, 8.347, 5.798], [1.297, 5.413, 10.273], [7.527, 8.357, 11.695], [0.553, 10.226, 10.215], [0.326, 0.292, 11.768], [1.349, 9.159, 9.266], [6.242, 3.22, 12.255], [1.435, 9.415, 7.65], [3.192, 10.084, 5.762], [8.231, 4.339, 5.109], [9.528, 1.354, 11.775], [5.116, 2.912, 7.535], [6.744, 0.899, 8.325], [8.299, 6.786, 9.614], [7.1, 5.345, 5.791], [7.702, 2.66, 6.836], [7.386, 6.855, 8.294], [2.896, 8.982, 9.772], [7.171, 6.848, 5.111], [1.528, 3.854, 10.002], [4.907, 5.805, 9.377], [3.072, 1.697, 11.319], [8.203, 3.584, 10.712], [4.142, 9.995, 9.537], [8.214, 6.936, 11.228], [6.936, 9.694, 10.934], [1.708, 10.411, 6.393], [7.702, 8.119, 7.328], [9.097, 1.572, 5.021], [5.89, 1.696, 12.678], [3.712, 5.831, 13.065], [4.488, 10.1, 7.991], [6.295, 1.896, 7.133], [0.593, 7.755, 9.556], [1.766, 1.046, 12.015], [5.653, 8.899, 5.816], [4.717, 10.113, 6.382], [10.487, 3.394, 6.323], [2.791, 3.236, 10.839], [3.38, 6.961, 11.944], [3.968, 6.458, 10.528], [4.736, 6.013, 24.979], [1.143, 6.033, 21.334], [5.039, 5.838, 19.633], [6.175, 9.516, 23.452], [7.704, 1.444, 17.36], [1.78, 7.989, 18.909], [5.908, 5.241, 15.003], [7.636, 0.978, 20.754], [2.276, 7.767, 20.901], [8.94, 8.38, 15.152], [6.41, 2.44, 21.365], [6.323, 5.796, 21.201], [2.294, 6.015, 24.928], [0.925, 2.516, 23.447], [9.987, 9.515, 24.979], [5.06, 0.766, 23.161], [1.634, 10.116, 16.869], [4.67, 2.413, 18.895], [6.518, 9.808, 21.199], [10.309, 7.766, 23.164], [4.46, 1.784, 15.546], [5.061, 7.764, 23.166], [4.775, 7.69, 19.115], [10.31, 4.266, 23.163], [2.048, 4.035, 17.461], [2.294, 2.516, 24.92], [8.564, 5.225, 19.453], [8.841, 4.264, 24.556], [6.178, 2.515, 23.457], [7.485, 4.133, 20.918], [9.987, 6.015, 24.979], [5.269, 9.517, 19.665], [0.928, 2.474, 14.504], [5.06, 4.264, 23.165], [2.336, 0.763, 22.965], [6.268, 9.156, 13.986], [0.926, 6.016, 23.453], [2.295, 9.519, 24.926], [3.588, 4.263, 24.553], [7.546, 2.518, 24.935], [7.588, 4.261, 22.972], [6.258, 3.87, 19.27], [2.344, 4.323, 20.841], [0.044, 2.301, 19.493], [7.588, 0.77, 22.972], [3.962, 0.492, 19.127], [7.587, 7.765, 22.971], [4.736, 9.514, 24.976], [3.588, 0.763, 24.551], [1.117, 2.561, 21.312], [6.175, 6.014, 23.455], [8.896, 1.078, 18.926], [3.59, 7.764, 24.554], [7.545, 9.518, 24.926], [3.723, 9.325, 20.979], [2.338, 4.267, 22.967], [1.218, 9.465, 21.365], [8.84, 7.764, 24.555], [9.989, 2.514, 24.976], [10.309, 0.764, 23.161], [9.701, 8.826, 17.718], [1.078, 4.122, 19.229], [4.736, 2.512, 24.979], [3.579, 2.529, 20.618], [3.625, 4.43, 18.914], [2.548, 0.602, 20.798], [7.546, 6.016, 24.928], [8.936, 2.684, 20.803], [3.386, 5.316, 16.322], [2.338, 7.765, 22.97], [0.925, 9.515, 23.451], [8.841, 0.765, 24.555], [0.398, 2.641, 17.322], [6.207, 5.802, 17.755], [10.226, 3.066, 15.529], [6.406, 0.994, 19.098], [3.937, 3.425, 14.513], [1.207, 0.788, 19.392], [8.692, 6.379, 16.913], [7.45, 10.245, 16.287], [3.319, 2.476, 17.163], [4.242, 5.2, 14.781], [1.134, 7.498, 16.094], [6.51, 7.686, 16.193], [3.991, 8.401, 12.492], [6.085, 1.502, 14.252], [0.71, 4.783, 16.117], [10.03, 6.41, 15.103], [7.141, 8.824, 18.512], [4.579, 8.916, 14.181], [5.799, 2.089, 16.934], [9.003, 1.59, 15.593], [8.176, 3.509, 17.172], [9.306, 4.309, 14.592], [3.901, 10.367, 15.019], [4.199, 7.485, 15.053], [3.578, 6.03, 20.952], [7.792, 8.508, 16.889], [8.547, 10.243, 14.16], [7.797, 5.122, 17.86], [0.966, 8.67, 17.434]]}, "structure_after_r2SCAN": {"cell_angstrom": [10.5, 10.5, 30.0], "elements": "Si O O O O O O O O O Si O Si O O Si Si Si O O O O Si O O O O O Si O O Si O O O Si Si O O O O O O O O Si O Si O O Si Si Si O Si Si Si Si O O Si O O Si O O O Si O O Si O O O Hf Hf Hf O O Hf Hf O O O O Hf O O O Hf O O Hf O O O Hf O O Hf Hf Hf O Hf O O O O Hf O Hf O O O Hf Hf O O O O Hf O Hf O Hf O O O O Hf O O O O O O O Hf O O O O Hf Hf O O Mo O O O O O O Mo O O O O O Gd O Mo O O O O O O O Mo Gd Mo Mo", "tags": "10111111100010110000100100100100111111000100100010111111100011001100011121121111111122221112121212122121122122222111212221212212122211211121122211111111111111111111111111111", "positions_angstrom": [[6.959, 4.284, 11.213], [1.604, 3.578, 8.431], [9.048, 1.681, 9.271], [0.338, 3.039, 10.611], [7.351, 5.745, 11.838], [8.092, 9.763, 9.686], [6.88, 0.529, 11.761], [5.952, 4.611, 9.972], [5.504, 9.38, 10.33], [5.848, 6.997, 8.793], [1.526, 3.075, 6.897], [8.261, 9.441, 5.166], [9.4, 2.389, 10.655], [1.726, 1.472, 6.832], [9.838, 6.694, 11.671], [0.775, 6.737, 10.875], [8.939, 3.014, 5.812], [4.393, 4.19, 6.839], [9.164, 0.213, 7.289], [5.529, 4.785, 5.781], [3.761, 0.931, 10.005], [5.599, 0.946, 5.995], [9.341, 0.075, 5.672], [10.574, 9.635, 12.778], [7.541, 5.536, 7.351], [2.897, 3.779, 6.234], [4.398, 1.494, 12.394], [0.413, 10.182, 5.41], [8.28, 0.438, 8.61], [1.892, 7.119, 11.991], [4.138, 5.215, 8.072], [7.196, 8.347, 5.798], [1.301, 5.345, 10.291], [7.636, 8.354, 11.657], [0.609, 10.262, 10.115], [0.461, 0.228, 11.706], [1.401, 9.14, 9.258], [6.278, 3.211, 12.192], [1.435, 9.415, 7.65], [3.192, 10.084, 5.762], [8.231, 4.339, 5.109], [9.629, 1.249, 11.799], [5.116, 2.912, 7.535], [6.744, 0.899, 8.325], [8.332, 6.773, 9.588], [7.1, 5.345, 5.791], [7.702, 2.66, 6.836], [7.386, 6.855, 8.294], [2.943, 8.978, 9.776], [7.171, 6.848, 5.111], [1.584, 3.8, 10.015], [4.954, 5.762, 9.378], [3.194, 1.682, 11.324], [8.343, 3.584, 10.808], [4.213, 9.957, 9.55], [8.285, 6.918, 11.21], [6.994, 9.653, 10.878], [1.708, 10.411, 6.393], [7.702, 8.119, 7.328], [9.097, 1.572, 5.021], [6.004, 1.667, 12.618], [3.79, 5.683, 13.15], [4.488, 10.1, 7.991], [6.295, 1.896, 7.133], [0.688, 7.73, 9.606], [1.884, 0.989, 11.942], [5.653, 8.899, 5.816], [4.717, 10.113, 6.382], [10.487, 3.394, 6.323], [2.885, 3.211, 10.807], [3.489, 6.816, 12.031], [4.035, 6.331, 10.581], [5.287, 5.736, 24.849], [1.684, 5.746, 21.214], [5.574, 5.587, 19.522], [6.726, 9.239, 23.323], [8.204, 1.186, 17.326], [2.305, 7.57, 18.768], [6.249, 5.15, 14.817], [8.184, 0.699, 20.675], [2.786, 7.485, 20.796], [9.345, 8.115, 15.02], [6.962, 2.176, 21.23], [6.844, 5.484, 21.072], [2.846, 5.738, 24.798], [1.476, 2.238, 23.318], [10.538, 9.237, 24.849], [5.611, 0.488, 23.032], [2.34, 9.79, 16.855], [5.212, 2.155, 18.875], [7.033, 9.551, 21.095], [10.86, 7.488, 23.035], [4.864, 1.586, 15.577], [5.612, 7.486, 23.036], [5.383, 7.429, 18.979], [10.862, 3.988, 23.033], [2.554, 3.801, 17.418], [2.846, 2.238, 24.791], [9.091, 4.976, 19.345], [9.392, 3.986, 24.426], [6.729, 2.237, 23.328], [8.05, 3.863, 20.812], [10.538, 5.737, 24.849], [5.81, 9.254, 19.565], [1.461, 2.166, 14.442], [5.612, 3.986, 23.035], [2.887, 0.485, 22.836], [6.59, 8.997, 13.956], [1.477, 5.738, 23.323], [2.846, 9.241, 24.796], [4.139, 3.985, 24.424], [8.097, 2.24, 24.805], [8.14, 3.983, 22.842], [6.866, 3.587, 19.117], [2.897, 4.069, 20.754], [0.588, 2.028, 19.412], [8.139, 0.493, 22.842], [4.516, 0.252, 19.048], [8.138, 7.487, 22.841], [5.287, 9.236, 24.847], [4.14, 0.486, 24.421], [1.662, 2.293, 21.194], [6.726, 5.736, 23.325], [9.441, 0.822, 18.824], [4.141, 7.486, 24.425], [8.096, 9.241, 24.796], [4.239, 9.027, 20.814], [2.889, 3.989, 22.837], [1.757, 9.188, 21.232], [9.391, 7.487, 24.425], [10.54, 2.236, 24.846], [10.86, 0.487, 23.031], [10.3, 8.585, 17.528], [1.615, 3.859, 19.155], [5.287, 2.235, 24.85], [4.129, 2.254, 20.562], [4.182, 4.136, 18.864], [3.089, 0.317, 20.691], [8.097, 5.738, 24.798], [9.476, 2.411, 20.698], [3.887, 5.177, 16.418], [2.889, 7.487, 22.841], [1.476, 9.238, 23.321], [9.392, 0.487, 24.426], [0.912, 2.394, 17.243], [6.688, 5.508, 17.625], [10.749, 2.783, 15.449], [6.96, 0.71, 19.009], [4.295, 3.272, 14.6], [1.755, 0.531, 19.287], [9.181, 6.113, 16.82], [7.97, 9.985, 16.29], [3.784, 2.231, 17.162], [4.567, 5.052, 14.795], [1.679, 7.266, 15.878], [6.963, 7.485, 16.188], [4.183, 8.223, 12.538], [6.366, 1.397, 14.145], [1.259, 4.509, 16.013], [10.507, 6.153, 14.989], [7.761, 8.545, 18.494], [4.9, 8.74, 14.188], [6.276, 1.794, 16.865], [9.501, 1.339, 15.519], [8.687, 3.232, 17.039], [9.853, 4.017, 14.464], [4.272, 10.203, 15.008], [4.591, 7.334, 15.119], [4.106, 5.796, 20.813], [8.33, 8.203, 16.856], [8.847, 10.019, 14.138], [8.278, 4.821, 17.774], [1.565, 8.353, 17.306]]}, "run_times": ["melt and quench of 2 cells with the learned potential PET-MAD, 64 runs (173 atoms): 2,677 to 6,083 s each on 4 vCPUs (AMD EPYC, Intel Xeon).", "r²SCAN relaxation in VASP, 128 runs (173 atoms): 1,698 to 10,120 s each on 16 vCPUs (AMD EPYC, Intel Xeon).", "HSE06 single point in VASP, 4 runs (173 atoms): 1,449 to 2,208 s each on 16 vCPUs (AMD EPYC, Intel Xeon)."]}